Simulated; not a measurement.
{"material": "amorphous SiO₂/largely crystalline HfO₂ with an oxide layer of 50% Ga and 50% Zr", "family": "dipole layers between amorphous silica and largely crystalline hafnia", "design": {"dopant": "Zr", "codopant": "Ga", "share": 50}, "added_cations_1e14_per_cm2": {"Ga": 3.63, "Zr": 3.63}, "method": "Learned potentials made this structure. NEP89 quenched the two films, and PET-MAD relaxed them, and then, with every mass set to 25 u, melted the middle of the stack at 5000 K, held it at 3200 K for 4.5 ps, cooled it to 1400 K in 9 ps and then to 100 K, and relaxed it. r²SCAN at 500 eV (PAW, Γ point, dipole correction) then relaxed it for up to 12 steps, towards 0.12 eV/Å. Atoms tagged 0 stayed where the potentials put them, and those tagged 2 moved as one body. The undoped stacks' and crystalline oxides' values were calculated beforehand in the DFT code, with the same PAW files. A threshold shift is the vacuum step of a blank, which is the same stack with a layer of HfO₂, less this stack's.", "check_against_measurements": "This method missed its check: for six elements, differences between mean shifts were 0.32 V off, where 0.25 was allowed and predicting no change gives 0.44. That supports a large change's direction, and not its size. The other quantities are unchecked. No measured shift was compared for Ga. No measured shift was compared for Zr.", "limits": "There is no silicon channel, gate metal or fixed charge, and the layer was put at the interface by hand. The potentials have no explicit long-range electrostatics. PET-MAD's energies favour large dipoles more than r²SCAN's do, so it probably exaggerates differences between layers. The slab's free faces can set its gap. The melt's height is fixed by an assumed volume for each oxide, which the added thickness mostly repeats.", "note": "This is one small glass. Its step scatters from glass to glass by 0.6 to 1.2 V, depending on the layer, so only the mean of many is a prediction. A state's shares are as the DFT code divides it among the atoms, and another division would give other shares.", "zero_of_the_shifts": "The blank only adds HfO₂ to HfO₂, which should shift nothing, yet its vacuum step lies 0.26 ± 0.05 V from that of the stack with no layer, for an unknown cause. So the zero of these shifts is unsure by about that much, and those from the blank were mostly more negative than the measured ones.", "threshold_shift_of_all_cells_V": {"mean": 0.006, "standard_error": 0.062, "cells": 125, "mean_from_the_stack_with_no_layer": 0.278}, "r2SCAN": {"vacuum_step_hafnia_less_silica_eV": -2.377, "slab_gap_eV": 3.639, "highest_filled_state_shares": {"O": 0.95, "Si": 0.03, "Hf": 0.01, "Zr": 0.0, "Ga": 0.0}, "lowest_empty_state_shares": {"O": 0.39, "Si": 0.0, "Hf": 0.59, "Zr": 0.01, "Ga": 0.01}, "threshold_shift_V": 0.515, "largest_force_left_eV_per_angstrom": 0.101, "dopants": {"Ga": {"effective_coordination_number": 4.29, "oxygen_bond_angstrom": 1.879, "share_of_its_oxygens_on_Si": 0.29, "share_of_its_oxygens_on_Hf": 0.64}, "Zr": {"effective_coordination_number": 4.83, "oxygen_bond_angstrom": 2.047, "share_of_its_oxygens_on_Si": 0.15, "share_of_its_oxygens_on_Hf": 0.8}}, "Si_O_Si_bridges": 42, "oxygens_on_one_Si": 12, "O_O_bonds": 0}, "structure_from_the_learned_potentials": {"cell_angstrom": [10.5, 10.5, 29.0], "elements": "O O O O Si O Si O O O O O Si O O Si Si Si O Si Si O O O Si O Si O O Si O O O Si O O O O O Si Si O O Si O O O O O Si Si O O O O O O Si Si O Si O O O Si Si O O Si O O Si O Hf Hf O O O O O O O O O O O O Hf O O Hf Hf O O O Hf Hf O O Hf O Hf Hf O Hf Hf Hf Hf O O Hf O Hf O O O O O O O O O O Hf O O O O Hf Hf Hf Hf O O O O Hf O Hf O O Hf O O O O O O Zr Zr O Ga Ga O O O Zr O O O O O Zr O Ga Ga", "tags": "0100111100100001010001101111000100100000111011001000101111110001101011012121122222111221122212221112111211211122221211112111212221121222222121111111111111111111111111", "positions_angstrom": [[7.958, 3.794, 7.741], [6.21, 8.489, 10.112], [5.118, 6.359, 5.441], [9.864, 5.05, 6.19], [2.88, 9.75, 9.649], [0.77, 2.85, 9.841], [3.15, 4.798, 11.007], [6.028, 0.338, 11.804], [9.252, 0.925, 7.892], [0.346, 1.408, 5.759], [4.748, 4.914, 11.342], [6.62, 9.999, 7.755], [1.799, 3.466, 8.703], [5.679, 4.941, 7.53], [5.818, 0.955, 5.582], [8.674, 7.251, 15.82], [1.825, 1.175, 6.437], [7.257, 7.968, 11.261], [1.164, 7.209, 6.648], [4.845, 2.131, 6.132], [5.746, 4.946, 5.897], [6.28, 3.478, 9.826], [4.706, 2.432, 12.053], [1.703, 10.051, 6.442], [0.928, 1.405, 10.581], [6.581, 7.449, 12.645], [6.336, 8.119, 14.147], [7.01, 3.631, 12.32], [5.318, 7.782, 7.77], [0.31, 5.913, 7.222], [3.46, 8.271, 6.096], [2.36, 4.096, 12.216], [8.858, 8.914, 8.921], [5.643, 9.071, 8.704], [2.751, 8.827, 10.973], [2.117, 8.838, 8.521], [7.311, 4.863, 5.432], [4.976, 3.59, 5.38], [1.847, 2.175, 7.725], [2.095, 8.552, 6.922], [9.488, 7.518, 9.54], [10.247, 7.806, 15.86], [7.8, 0.644, 9.967], [9.296, 1.217, 6.263], [8.51, 5.869, 15.026], [3.074, 3.969, 9.575], [4.357, 10.012, 9.022], [9.771, 6.56, 8.247], [8.294, 6.946, 10.513], [6.4, 3.652, 8.214], [5.002, 7.804, 6.17], [8.697, 2.614, 5.686], [0.32, 7.698, 10.454], [8.28, 0.032, 5.713], [10.346, 0.276, 10.134], [8.421, 1.293, 12.466], [2.476, 6.254, 10.804], [9.066, 0.017, 9.183], [7.579, 0.237, 11.506], [8.062, 7.027, 17.383], [6.719, 10.214, 6.117], [3.318, 1.574, 5.859], [5.481, 2.404, 7.642], [0.804, 1.634, 12.173], [7.653, 2.495, 13.257], [8.514, 4.124, 6.244], [2.332, 0.708, 10.092], [6.064, 8.851, 5.493], [5.653, 3.549, 11.344], [8.158, 9.251, 11.745], [1.253, 4.799, 7.954], [1.722, 7.594, 11.287], [6.247, 2.428, 21.796], [9.024, 9.255, 19.523], [7.712, 2.426, 23.188], [0.062, 9.323, 18.15], [10.285, 2.38, 18.189], [0.994, 5.928, 21.799], [0.995, 9.433, 21.796], [0.997, 2.432, 21.806], [8.97, 9.442, 21.598], [3.758, 7.682, 23.555], [9.845, 0.633, 19.917], [2.296, 2.426, 17.629], [7.437, 1.762, 18.532], [6.564, 4.174, 23.618], [3.722, 9.443, 21.599], [4.875, 0.747, 13.348], [6.526, 1.809, 14.212], [3.757, 4.18, 23.565], [5.134, 7.677, 22.089], [7.717, 5.925, 23.187], [2.918, 10.388, 14.248], [1.32, 7.681, 23.608], [8.973, 2.429, 21.606], [5.128, 0.679, 22.088], [0.073, 1.516, 13.972], [10.299, 4.068, 16.34], [4.924, 4.256, 19.915], [10.378, 0.681, 22.09], [2.253, 0.781, 19.768], [3.592, 5.906, 19.436], [3.452, 9.525, 19.386], [6.57, 7.676, 23.614], [1.078, 7.586, 17.584], [3.492, 2.524, 19.415], [7.717, 9.43, 23.185], [0.895, 0.693, 18.182], [4.953, 9.158, 18.028], [7.427, 9.588, 18.325], [2.467, 5.928, 23.185], [6.244, 9.428, 21.799], [2.465, 2.43, 23.193], [9.004, 4.18, 23.562], [0.829, 0.593, 16.038], [1.313, 0.678, 23.617], [5.088, 0.795, 16.278], [2.478, 5.754, 17.61], [5.616, 9.541, 14.003], [10.126, 4.263, 19.926], [9.004, 0.678, 23.563], [10.176, 7.654, 20.017], [6.889, 3.786, 16.386], [8.982, 6.015, 19.458], [6.561, 0.679, 23.614], [2.387, 4.191, 19.63], [3.755, 0.681, 23.561], [1.316, 4.182, 23.62], [10.382, 7.681, 22.086], [8.866, 2.588, 19.528], [2.821, 1.109, 15.886], [10.381, 4.178, 22.094], [7.64, 7.553, 19.886], [8.971, 5.931, 21.602], [9.009, 7.682, 23.555], [3.724, 5.926, 21.602], [2.466, 9.433, 23.183], [3.722, 2.433, 21.607], [5.129, 4.175, 22.093], [7.71, 4.417, 19.086], [6.246, 5.924, 21.803], [6.334, 7.747, 18.41], [4.902, 7.558, 19.973], [5.159, 5.954, 17.847], [2.425, 7.787, 19.179], [1.484, 7.72, 12.897], [7.722, 8.311, 15.021], [10.383, 10.078, 13.827], [0.914, 4.14, 17.922], [1.284, 8.92, 14.435], [4.867, 0.704, 19.819], [8.638, 4.211, 15.66], [5.664, 2.532, 15.788], [1.66, 2.508, 14.665], [4.964, 2.74, 17.879], [4.117, 2.413, 14.702], [3.832, 6.409, 16.027], [5.367, 7.176, 15.062], [2.359, 7.85, 15.99], [8.894, 2.933, 14.242], [3.325, 5.015, 14.906], [10.464, 6.023, 18.074], [5.955, 0.552, 18.072], [2.703, 10.266, 17.565], [6.092, 4.186, 18.245], [2.891, 3.613, 13.837]]}, "structure_after_r2SCAN": {"cell_angstrom": [10.5, 10.5, 29.0], "elements": "O O O O Si O Si O O O O O Si O O Si Si Si O Si Si O O O Si O Si O O Si O O O Si O O O O O Si Si O O Si O O O O O Si Si O O O O O O Si Si O Si O O O Si Si O O Si O O Si O Hf Hf O O O O O O O O O O O O Hf O O Hf Hf O O O Hf Hf O O Hf O Hf Hf O Hf Hf Hf Hf O O Hf O Hf O O O O O O O O O O Hf O O O O Hf Hf Hf Hf O O O O Hf O Hf O O Hf O O O O O O Zr Zr O Ga Ga O O O Zr O O O O O Zr O Ga Ga", "tags": "0100111100100001010001101111000100100000111011001000101111110001101011012121122222111221122212221112111211211122221211112111212221121222222121111111111111111111111111", "positions_angstrom": [[7.958, 3.794, 7.741], [6.2, 8.488, 10.103], [5.118, 6.359, 5.441], [9.864, 5.05, 6.19], [2.875, 9.778, 9.624], [0.75, 2.87, 9.815], [3.15, 4.874, 10.878], [5.995, 0.384, 11.72], [9.252, 0.925, 7.892], [0.346, 1.408, 5.759], [4.728, 4.969, 11.29], [6.62, 9.999, 7.755], [1.799, 3.466, 8.703], [5.679, 4.941, 7.53], [5.818, 0.955, 5.582], [8.628, 7.359, 15.557], [1.825, 1.175, 6.437], [7.24, 7.959, 11.24], [1.164, 7.209, 6.648], [4.845, 2.131, 6.132], [5.746, 4.946, 5.897], [6.286, 3.502, 9.812], [4.636, 2.462, 11.924], [1.703, 10.051, 6.442], [0.929, 1.421, 10.532], [6.524, 7.438, 12.601], [6.292, 8.2, 14.046], [6.934, 3.677, 12.278], [5.318, 7.782, 7.77], [0.31, 5.913, 7.222], [3.46, 8.271, 6.096], [2.255, 4.222, 12.035], [8.858, 8.914, 8.921], [5.643, 9.071, 8.704], [2.716, 8.897, 10.972], [2.117, 8.838, 8.521], [7.311, 4.863, 5.432], [4.976, 3.59, 5.38], [1.847, 2.175, 7.725], [2.095, 8.552, 6.922], [9.474, 7.514, 9.524], [10.197, 7.884, 15.6], [7.812, 0.641, 9.938], [9.296, 1.217, 6.263], [8.422, 6.016, 14.705], [3.11, 3.969, 9.505], [4.357, 10.012, 9.022], [9.771, 6.56, 8.247], [8.291, 6.946, 10.512], [6.4, 3.652, 8.214], [5.002, 7.804, 6.17], [8.697, 2.614, 5.686], [0.31, 7.714, 10.414], [8.28, 0.032, 5.713], [10.366, 0.268, 10.111], [8.375, 1.313, 12.417], [2.54, 6.342, 10.598], [9.08, 0.011, 9.171], [7.544, 0.237, 11.46], [8.023, 7.081, 17.117], [6.719, 10.214, 6.117], [3.318, 1.574, 5.859], [5.481, 2.404, 7.642], [0.809, 1.679, 12.111], [7.57, 2.514, 13.169], [8.514, 4.124, 6.244], [2.344, 0.749, 10.045], [6.064, 8.851, 5.493], [5.601, 3.59, 11.281], [8.109, 9.255, 11.742], [1.253, 4.799, 7.954], [1.733, 7.605, 11.182], [6.105, 2.532, 21.462], [8.878, 9.352, 19.187], [7.57, 2.53, 22.854], [-0.078, 9.417, 17.848], [10.139, 2.482, 17.854], [0.852, 6.032, 21.465], [0.852, 9.537, 21.462], [0.855, 2.535, 21.471], [8.828, 9.545, 21.264], [3.616, 7.786, 23.221], [9.702, 0.737, 19.588], [2.17, 2.506, 17.361], [7.286, 1.86, 18.228], [6.422, 4.278, 23.284], [3.579, 9.546, 21.265], [4.779, 0.788, 13.202], [6.431, 1.832, 14.103], [3.614, 4.284, 23.231], [4.992, 7.78, 21.755], [7.574, 6.029, 22.853], [2.798, 10.479, 14.024], [1.177, 7.785, 23.274], [8.83, 2.533, 21.272], [4.986, 0.782, 21.754], [-0.052, 1.532, 13.843], [10.171, 4.262, 16.082], [4.812, 4.333, 19.601], [10.236, 0.785, 21.756], [2.118, 0.878, 19.478], [3.477, 5.999, 19.132], [3.325, 9.621, 19.074], [6.427, 7.78, 23.28], [0.994, 7.696, 17.315], [3.364, 2.618, 19.1], [7.575, 9.534, 22.85], [0.746, 0.788, 17.905], [4.822, 9.246, 17.72], [7.306, 9.663, 17.949], [2.324, 6.032, 22.85], [6.102, 9.532, 21.465], [2.323, 2.534, 22.859], [8.862, 4.284, 23.228], [0.676, 0.687, 15.782], [1.17, 0.782, 23.283], [4.922, 0.874, 15.998], [2.392, 5.848, 17.317], [5.485, 9.561, 13.854], [10.0, 4.358, 19.6], [8.861, 0.782, 23.229], [10.029, 7.768, 19.7], [6.757, 3.942, 16.104], [8.859, 6.123, 19.117], [6.419, 0.782, 23.28], [2.277, 4.283, 19.334], [3.612, 0.785, 23.227], [1.174, 4.286, 23.286], [10.239, 7.785, 21.752], [8.73, 2.692, 19.195], [2.696, 1.215, 15.642], [10.238, 4.282, 21.76], [7.494, 7.654, 19.544], [8.829, 6.035, 21.268], [8.866, 7.786, 23.221], [3.582, 6.03, 21.268], [2.323, 9.537, 22.849], [3.579, 2.537, 21.273], [4.986, 4.279, 21.759], [7.596, 4.51, 18.778], [6.103, 6.028, 21.469], [6.209, 7.83, 18.051], [4.794, 7.654, 19.644], [5.049, 6.024, 17.577], [2.31, 7.874, 18.923], [1.492, 7.628, 12.791], [7.703, 8.496, 14.843], [10.309, 10.095, 13.587], [0.795, 4.24, 17.636], [1.225, 8.97, 14.187], [4.744, 0.811, 19.485], [8.511, 4.373, 15.393], [5.501, 2.671, 15.574], [1.52, 2.623, 14.517], [4.826, 2.868, 17.528], [3.982, 2.516, 14.488], [3.741, 6.506, 15.772], [5.44, 7.286, 15.101], [2.3, 7.96, 15.757], [8.802, 2.982, 14.135], [3.311, 5.111, 14.635], [10.41, 6.136, 17.827], [5.837, 0.611, 17.744], [2.541, 10.33, 17.286], [5.978, 4.288, 17.943], [2.738, 3.697, 13.643]]}, "run_times": ["melt and quench of 2 cells with the learned potential PET-MAD, 64 runs (166 atoms): 2,154 to 4,766 s each on 4 vCPUs (AMD EPYC, Intel Xeon).", "r²SCAN relaxation, 128 runs (166 atoms): 99 to 749 s each on 16 vCPUs (AMD EPYC, Intel Xeon).", "HSE06 single point, 4 runs (166 atoms): 464 to 892 s each on 16 vCPUs (AMD EPYC, Intel Xeon)."]}